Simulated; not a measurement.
{"subject": "a clean grain boundary", "material": "Cu (fcc)", "boundary": "Σ33 (118)[1-10] symmetric tilt boundary", "method": "Plane-wave PAW DFT in our DFT code, at 0 K, without vibrations or spin–orbit coupling. The cell is a periodic bicrystal of 158 atoms, with two equivalent boundaries about 17 Å apart. r²SCAN relaxed its atoms (to 0.01 eV/Å, from a shaken start in place of the program's test for saddles) and its third vector, with the other two held at r²SCAN's bulk lattice. The boundary's energy is the bicrystal's excess over the perfect crystal, on the same k-points in the plane. The work of separation is the energy to part one boundary into two faces in the same repeat, so it has no plastic work and no larger reconstruction. The faces are as the cut leaves them, and may keep part of the boundary. r²SCAN relaxed the faces on a coarser mesh, and their energy is on the bicrystal's. The values in PBEsol and RPBE are single points on r²SCAN's structures, scaled evenly to each method's own bulk volume. The bicrystal's mesh has 72 k-points, a Gaussian smearing of 0.15 eV is extrapolated to none, and the smooth cutoff's middle is 450 eV in r²SCAN, 450 eV in PBEsol and 450 eV in RPBE. The search for lower electronic states was on for these energies.", "search": "Potentials only proposed the structures. 7,713 trials, many with annealing, varied the grains' slide and the boundary's number of atoms, in one coincidence cell alone. Most ran on the learned potential NEP89, and the learned potential PET-MAD ranked the best. The first two searches, which were independent, did not end on the same energy. r²SCAN relaxed 5 candidates, and this is the lowest that ended soundly, or the simplest within 0.003 J/m² plus 0.7% of it. The cut is the weakest that the potential found among 96 flat and wavy ones, with the two weakest compared in r²SCAN.", "lab_check": "This sort missed its lab check, of clean boundaries in metals. The median of three of our higher-energy boundaries stood for a polycrystal. The energies were measured hot, and ours are at 0 K. Works of separation are unchecked.", "our_tests": "These are of samples from all our crystals. Of 62 boundaries searched again, about three times as long and from other seeds, 4 fell by 3 to 5% in energy and no other by over 1%. In 30, grains 1.7 times as thick changed the energy by 1.3% on average (at most 6.5%), and the excess volume by 0.03 Å (10% of its mean). Relaxing 13 again, with no symmetry and the program's own tolerances and test for saddles, left 12 within 0.5%, while one grain of the other transformed. On six, VASP's r²SCAN was within 3% of our DFT code's in the work of separation, and in the energy within 4%, or 0.003 J/m² for a twin of 0.02.", "doubts": ["Some of these results are doubtful; see the notes after them."], "geometry": {"relation": "The upper grain is the lower one turned by 180° about the boundary's normal.", "disorientation_deg": 20.1, "lower_grain's_directions": {"x": "[1-10]", "y": "[44-1]"}, "r²SCAN_lattice_constants_A": [3.576, 3.576, 3.576], "in_series": ["symmetric tilt about [1-10], at 20.1° (the tilt angle, which is 0° on (001))"]}, "boundary_energy_J_m2": {"r²SCAN": 0.694, "PBEsol": 0.712, "RPBE": 0.561}, "work_of_separation_J_m2": {"r²SCAN": 3.1, "PBEsol": 3.26, "RPBE": 2.19}, "agreement": "The methods agree on the sign of the boundary's energy, and span 22% of r²SCAN's value. The methods agree on the sign of the work of separation, and span 35% of r²SCAN's value.", "r²SCAN_plain_faces": {"about": "r²SCAN relaxed the perfect crystal's slab, 14 Å thick or more and in its smallest repeat, at the flat cut on this plane that the potential found weakest. Where the grains' planes differ, it's the mean of their two slabs. The work to those faces is the work of that cleaving less the boundary's energy.", "work_of_cleaving_the_perfect_crystal_J_m2": 3.65, "work_of_separation_to_those_faces_J_m2": 2.96}, "r²SCAN_form": {"about": "A bond joins atoms within 3.05 Å. An atom is disturbed if its nearest shells, of twelve or more atoms, lie, as a root mean square, over a tenth of the shortest bond from their places in either grain. A hole's radius is the distance from its middle to the nearest nucleus. Counts are for one boundary.", "excess_volume_A3_per_A2": 0.09, "repeat_in_coincidence_cells": 1, "repeat's_area_A2": 51.9, "the_boundary's_plane_is": "a glide plane", "disturbed_atoms_per_nm2": 65.5, "net_bonds_missing_per_nm2": 3.9, "bonds_cut_in_separation_per_nm2": 63.5, "shortest_distances_A": {"bicrystal": {"Cu–Cu": 2.38}, "bulk": {"Cu–Cu": 2.53}}, "roomiest_hole's_radius_A": {"bicrystal": 1.91, "bulk": 1.79}}, "r²SCAN_sites": {"about": "The 12 most disturbed of the boundary's unlike sites, and then the bulk's.", "columns": ["element", "height_over_the_boundary_A", "in_each_repeat", "bonds", "shortest_bond_A", "mean_bond_A", "voronoi_volume_A3", "bader_charge_e"], "rows": [["Cu", 2.38, 2, 12, 2.51, 2.57, 12.1, 0.03], ["Cu", 0.43, 2, 11, 2.38, 2.48, 11.1, -0.04], ["Cu", 3.15, 2, 12, 2.43, 2.51, 11.2, -0.02], ["Cu", 2.37, 2, 12, 2.38, 2.54, 11.6, 0.0], ["Cu", 1.22, 2, 12, 2.4, 2.52, 11.2, -0.02], ["Cu", 4.8, 2, 11, 2.38, 2.48, 11.3, -0.01], ["Cu", 1.61, 2, 12, 2.4, 2.52, 11.1, -0.02], ["Cu", 4.36, 2, 11, 2.38, 2.5, 11.5, 0.0], ["Cu", 1.92, 2, 12, 2.48, 2.58, 12.1, 0.02], ["Cu", 0.62, 2, 12, 2.49, 2.56, 11.8, 0.03], ["Cu", 0.18, 2, 13, 2.49, 2.6, 12.0, 0.02], ["Cu", 2.93, 2, 11, 2.4, 2.49, 11.2, -0.03], ["Cu", "bulk", null, 12, 2.53, 2.53, 11.4, 0.0]]}, "r²SCAN_other_forms": [{"repeat_in_coincidence_cells": 1, "boundary_energy_J_m2": 0.688, "excess_volume_A3_per_A2": 0.11}, {"repeat_in_coincidence_cells": 1, "boundary_energy_J_m2": 0.702, "excess_volume_A3_per_A2": 0.14}], "r²SCAN_structure": {"about": "The relaxed bicrystal, in Cartesian Å. One boundary lies at z = 17.47, and the other at about 0.", "cell": [[2.528, 0.0, 0.0], [0.0, 20.541, 0.0], [0.0, 0.0, 34.946]], "atoms": ["Cu 0.63 5.86 0.00", "Cu 0.63 8.35 0.18", "Cu 1.90 10.49 0.43", "Cu 1.90 12.97 0.62", "Cu 1.90 4.06 1.21", "Cu 1.90 1.48 1.22", "Cu 0.63 14.88 1.61", "Cu 0.63 17.48 1.72", "Cu 1.90 6.72 1.86", "Cu 0.63 19.96 1.92", "Cu 1.90 9.11 2.37", "Cu 0.63 11.43 2.38", "Cu 0.63 2.60 2.93", "Cu 1.90 13.49 3.15", "Cu 0.63 5.04 3.25", "Cu 1.90 16.09 3.40", "Cu 1.90 18.62 3.64", "Cu 0.63 7.47 3.87", "Cu 1.90 0.64 3.89", "Cu 0.63 9.87 4.36", "Cu 0.63 12.20 4.80", "Cu 1.90 3.45 4.81", "Cu 0.63 14.66 5.03", "Cu 0.63 17.16 5.29", "Cu 1.90 5.88 5.32", "Cu 0.63 19.70 5.56", "Cu 1.90 8.32 5.89", "Cu 0.63 1.65 5.97", "Cu 1.90 10.73 6.37", "Cu 1.90 13.20 6.71", "Cu 0.63 4.28 6.76", "Cu 1.90 15.67 6.94", "Cu 1.90 18.17 7.21", "Cu 0.63 6.77 7.37", "Cu 1.90 0.12 7.55", "Cu 0.63 9.21 7.92", "Cu 1.90 2.59 8.04", "Cu 0.63 11.68 8.33", "Cu 0.63 14.16 8.62", "Cu 1.90 5.14 8.74", "Cu 0.63 16.65 8.85", "Cu 0.63 19.13 9.15", "Cu 1.90 7.68 9.43", "Cu 0.63 1.06 9.55", "Cu 1.90 10.15 9.92", "Cu 0.63 3.50 10.10", "Cu 1.90 12.64 10.27", "Cu 1.90 15.14 10.53", "Cu 0.63 5.99 10.71", "Cu 1.90 17.61 10.77", "Cu 1.90 20.08 11.10", "Cu 0.63 8.62 11.50", "Cu 1.90 1.95 11.58", "Cu 0.63 11.11 11.91", "Cu 1.90 4.39 12.15", "Cu 0.63 13.65 12.18", "Cu 0.63 16.15 12.44", "Cu 1.90 6.82 12.66", "Cu 0.63 18.61 12.67", "Cu 0.63 0.40 13.11", "Cu 1.90 9.63 13.59", "Cu 0.63 2.80 13.60", "Cu 1.90 12.19 13.83", "Cu 1.90 14.72 14.07", "Cu 0.63 5.23 14.23", "Cu 1.90 17.32 14.32", "Cu 0.63 7.67 14.55", "Cu 0.63 19.38 15.09", "Cu 1.90 1.16 15.11", "Cu 0.63 10.86 15.55", "Cu 1.90 3.55 15.61", "Cu 0.63 13.33 15.75", "Cu 0.63 15.93 15.87", "Cu 1.90 8.79 16.25", "Cu 1.90 6.21 16.26", "Cu 1.90 17.84 16.85", "Cu 1.90 20.32 17.04", "Cu 0.63 1.92 17.29", "Cu 0.63 4.41 17.47", "Cu 1.90 14.68 17.47", "Cu 1.90 12.19 17.66", "Cu 0.63 10.05 17.90", "Cu 0.63 7.57 18.10", "Cu 0.63 16.48 18.68", "Cu 0.63 19.06 18.69", "Cu 1.90 5.66 19.08", "Cu 1.90 3.06 19.20", "Cu 0.63 13.82 19.34", "Cu 1.90 0.58 19.39", "Cu 0.63 11.43 19.84", "Cu 1.90 9.11 19.85", "Cu 1.90 17.94 20.40", "Cu 0.63 7.05 20.62", "Cu 1.90 15.50 20.72", "Cu 0.63 4.45 20.87", "Cu 0.63 1.92 21.12", "Cu 1.90 13.07 21.34", "Cu 0.63 19.90 21.36", "Cu 1.90 10.67 21.84", "Cu 1.90 8.34 22.27", "Cu 0.63 17.09 22.29", "Cu 1.90 5.88 22.50", "Cu 1.90 3.38 22.77", "Cu 0.63 14.66 22.80", "Cu 1.90 0.84 23.04", "Cu 0.63 12.22 23.36", "Cu 1.90 18.89 23.44", "Cu 0.63 9.81 23.85", "Cu 0.63 7.34 24.18", "Cu 1.90 16.26 24.24", "Cu 0.63 4.87 24.41", "Cu 0.63 2.37 24.68", "Cu 1.90 13.78 24.85", "Cu 0.63 20.42 25.02", "Cu 1.90 11.33 25.39", "Cu 0.63 17.95 25.52", "Cu 1.90 8.86 25.80", "Cu 1.90 6.38 26.09", "Cu 0.63 15.41 26.21", "Cu 1.90 3.89 26.33", "Cu 1.90 1.41 26.62", "Cu 0.63 12.86 26.90", "Cu 1.90 19.48 27.03", "Cu 0.63 10.39 27.39", "Cu 1.90 17.04 27.57", "Cu 0.63 7.90 27.74", "Cu 0.63 5.40 28.01", "Cu 1.90 14.55 28.18", "Cu 0.63 2.93 28.24", "Cu 0.63 0.46 28.57", "Cu 1.90 11.92 28.98", "Cu 0.63 18.59 29.05", "Cu 1.90 9.43 29.38", "Cu 0.63 16.15 29.62", "Cu 1.90 6.89 29.65", "Cu 1.90 4.39 29.92", "Cu 0.63 13.72 30.13", "Cu 1.90 1.93 30.15", "Cu 1.90 20.14 30.58", "Cu 0.63 10.91 31.06", "Cu 1.90 17.74 31.08", "Cu 0.63 8.35 31.30", "Cu 0.63 5.82 31.55", "Cu 1.90 15.31 31.70", "Cu 0.63 3.22 31.80", "Cu 1.90 12.87 32.02", "Cu 1.90 1.16 32.57", "Cu 0.63 19.38 32.58", "Cu 1.90 9.69 33.02", "Cu 0.63 16.99 33.08", "Cu 1.90 7.21 33.22", "Cu 1.90 4.61 33.34", "Cu 0.63 11.75 33.73", "Cu 0.63 14.33 33.74", "Cu 0.63 2.70 34.32", "Cu 0.63 0.22 34.51", "Cu 1.90 18.62 34.76", "Cu 1.90 16.13 34.95"]}, "notes_on_the_results": {"doubts": ["Few or none of the search's random starts led straight to this form, so a lower one may well exist.", "A lower candidate was set aside, since its grains had distorted to their middles or its relaxation hadn't ended.", "The grains are distorted even in their middles (an atom's neighbours lie up to 0.16 Å from their places), so the two boundaries interact. ", "Its other forms may differ from it only in their grains' thickness."]}, "run_times": ["search for the boundary's low forms, on the learned potential NEP89 (in LAMMPS) and the learned potential PET-MAD, 4 runs: 1,453 to 2,059 s each on 16 vCPUs (AMD EPYC).", "r²SCAN relaxation of the bulk, in our DFT code (1 atoms): 13 s on 16 vCPUs (AMD EPYC).", "r²SCAN relaxation of one form of the boundary, with single points of it and of the perfect crystal, in our DFT code, 5 runs (146 to 158 atoms): 264 to 527 s each on 32 vCPUs (AMD EPYC, Intel Xeon).", "r²SCAN single points of the bicrystal and the perfect crystal, in our DFT code, 3 runs (79 to 158 atoms): 78 to 135 s each on one H100.", "search for the weakest cut, on the learned potential PET-MAD (158 atoms): 139 s on 16 vCPUs (Intel Xeon).", "r²SCAN relaxation and single point of the cleaved cell, in our DFT code, 2 runs (158 atoms): 1,149 to 1,232 s each on 32 vCPUs (AMD EPYC).", "PBEsol relaxation of the bulk, in our DFT code (1 atoms): 12 s on 16 vCPUs (AMD EPYC).", "PBEsol single points of the bicrystal and the perfect crystal, in our DFT code (79 atoms): 74 s on one H100.", "PBEsol single point of the cleaved cell, in our DFT code (158 atoms): 783 s on 32 vCPUs (AMD EPYC).", "RPBE relaxation of the bulk, in our DFT code (1 atoms): 13 s on 16 vCPUs (AMD EPYC).", "RPBE single points of the bicrystal and the perfect crystal, in our DFT code (79 atoms): 68 s on one H100.", "RPBE single point of the cleaved cell, in our DFT code (158 atoms): 634 s on 32 vCPUs (AMD EPYC).", "search for the perfect crystal's weakest flat cut, on the learned potential PET-MAD (64 atoms): 26 s on 8 vCPUs (AMD EPYC).", "r²SCAN relaxation and single point of the cleaved cell, in our DFT code (64 atoms): 36 s on one H100."]}